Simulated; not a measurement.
{"formula": "RbBr·H2O", "space_group": "Pmma", "property": "refractive index and optical absorption", "method": {"name": "r²SCAN+rVV10 by independent particles, moved to HSE06's gap, without excitons, local fields, phonons or spin–orbit coupling", "program": "dft", "known_error": "In our tests on 54 crystals with direct gaps over 1.2 eV, it missed the refractive index measured below the gap by 3% on average, while Abbe numbers were about a quarter too high, and absorption near the edge was often only half the measured."}, "notes": ["Local fields would lower the index and the absorption most for light polarised perpendicular to its layers. In our tests on four layered semiconductors, that index less the one within the layers was 0.2 to 0.6 too high, so a large birefringence may be half the real one, and a small one many times too small or of the wrong sign.", "The remaining notes are on the crystal's structure and ground state.", "The gap in r²SCAN+rVV10 is typically 20 to 30% too narrow, by our tests."], "caution": "Some of these results are doubtful; see the notes after them.", "structure": {"cell": {"a": 8.595, "b": 4.774, "c": 5.466}, "sites": [["Rb", "2a", 0, 0, 0], ["O", "2e", 0.25, 0, 0.354], ["H", "4k", 0.25, 0.1609, 0.464], ["Br", "2f", 0.25, 0.5, 0.7754]], "relaxed_in": "r²SCAN+rVV10", "starting_structure": "a calculated one, made by putting other elements into a structure from the Materials Project or the Crystallography Open Database and relaxing it with the learned potential PET-OMat"}, "values": {"refractive_index_at_long_wavelengths": 1.52, "electronic_permittivity": 2.32, "refractive_index_at_589_nm": 1.54, "refractive_index_at_589_nm_by_polarisation": {"along a": 1.52, "along b": 1.56, "along c": 1.54}, "birefringence_at_long_wavelengths": 0.044, "birefringence_at_589_nm": 0.046, "abbe_number": 43, "onset_of_direct_absorption_at_1_per_μm_eV": 5.68, "onset_above_band_gap_eV": 0.1, "onset_of_direct_absorption_at_10_per_μm_eV": 6.57, "direct_absorption_at_589_nm_per_μm": 0, "efficiency_of_an_ideal_solar_cell_0.5_μm_thick_by_direct_absorption_percent": 0.0}, "ground_state": {"method": "r²SCAN+rVV10", "program": "dft", "energy_above_hull_meV_per_atom": 35, "magnetic_order": "none"}, "notes_on_the_results": {"notes": ["Every transition is moved up by 0.77 eV, which makes the least direct gap 5.58 eV, as in HSE06. That is also its band gap.", "The transition across r²SCAN+rVV10's least direct gap, at Γ, is allowed: its Kane energy 2|p|²/m is 1.29 eV, as a mean over polarisations (3.9 along a, 0.00 along b and 0.00 along c). Another strong transition lies only 0.13 eV higher, and isn't counted.", "Some polarisation reaches 1 per μm at 5.60 eV, and at 5.74 eV all of them do, a spread of 0.14 eV. By axis, it is first reached at 5.60 eV along a, 5.74 eV along b and 5.71 eV along c.", "Up to 13 eV, the mean ε₂, smoothed by 0.1 eV, has peaks of 3.4 at 8.7 eV and 2.4 at 9.7 eV.", "Spin–orbit coupling, which is left out, narrows the least direct gap by 0.12 eV, and may move the onsets by as much.", "The onsets share the error of HSE06's gap. In our tests on crystals other than halides to which it gave 4 to 6 eV, HSE06 missed 14 measured band gaps by 0.4 eV on average, nearly always too narrow, and 28 edges of absorption by as much, either way."]}, "run_times": {"this_property": ["HSE06 single point with band energies (10 atoms, 24 k-points, bands at 5 k-points): 6 s on 16 vCPUs (Intel Xeon).", "r²SCAN+rVV10 single point with independent-particle optics (10 atoms, 90 k-points, 67 bands, k·p interpolation between the k-points): 45 s on 4 vCPUs (Intel Xeon).", "r²SCAN+rVV10 single point with independent-particle optics (10 atoms, 90 k-points, 1 k-point for the optics, 25 empty bands): 12 s on 4 vCPUs (Intel Xeon).", "Together these used 5.4 vCPU-minutes."]}}